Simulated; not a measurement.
{"formula": "Ta8W", "space_group": "I4/mmm", "property": "plasma frequency and Fermi velocity", "method": {"name": "r²SCAN", "program": "The DFT code and BoltzTraP2 26.3.1", "known_error": "In our tests on 28 metals, its plasma frequencies missed the measured ones by 13% in the median and were mostly too high, most of all in the magnets Fe and FeSn, at 1.7 and 2.6 times the measured."}, "notes": ["BoltzTraP2 interpolated the bands from 828 irreducible k-points. The sums over the Fermi surface are at 300 K, without spin–orbit coupling. The plasma frequency is Drude's, unscreened. All electrons are taken to have one mean free path λ, which isn't calculated. Correlations that make electrons heavier are left out."], "structure": {"cell": {"a": 9.883, "c": 3.275}, "sites": [["Ta", "8h", 0.3371, 0.3371, 0], ["Ta", "8i", 0.3345, 0, 0], ["W", "2a", 0, 0, 0]], "relaxed_in": "r²SCAN", "starting_structure": "a calculated one from the Alexandria database"}, "values": {"plasma_frequency_eV": 6.63, "rms_fermi_velocity_1e5_m_per_s": 5.31, "resistivity_times_mean_free_path_1e-16_ohm_m2": 6.3, "lowest_plasma_frequency_eV": 5.94, "highest_plasma_frequency_eV": 7.83, "resistivity_times_mean_free_path_along_best_axis_1e-16_ohm_m2": 4.36, "resistivity_times_mean_free_path_along_worst_axis_1e-16_ohm_m2": 8.1}, "ground_state": {"method": "r²SCAN", "program": "dft", "energy_above_hull_meV_per_atom": 12, "magnetic_order": "none"}, "notes_on_the_results": {"notes": ["The plasma frequency is 5.94 eV in the ab plane and 7.83 along c, with a root mean square of 6.63. On their own k-mesh, these sums have 1.06 states per eV and atom at the Fermi level.", "The resistivity times λ is 8.10 × 10⁻¹⁶ Ω m² in the ab plane and 4.36 along c, with a harmonic mean of 6.30."]}, "run_times": {"this_property": ["r²SCAN single point with band energies (9 atoms, 375 k-points, bands at 78 k-points): 15 s on 4 vCPUs (AMD EPYC).", "r²SCAN single point with band energies, 6 runs (9 atoms, 375 k-points): from 8 s (bands at 134 k-points) to 19 s (bands at 828 k-points) on 16 vCPUs (AMD EPYC), summing to 75 s.", "BoltzTraP2, band interpolation and Boltzmann transport, 4 runs (9 atoms, 13 bands): from 14 s (134 irreducible k-points) to 18 s (828 irreducible k-points) on 4 vCPUs (AMD EPYC), summing to 62 s.", "Together these used 25 vCPU-minutes."]}}